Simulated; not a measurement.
{"formula": "LaCuO3", "space_group": "Pm-3m", "property": "altermagnetism and spin splitting", "method": {"name": "r²SCAN", "program": "dft", "known_error": "Its classing of a given order agreed with a second analysis for all 137 antiferromagnets in our tests, so it is as sure as the calculated order and structure."}, "notes": ["In the calculated order, spins are opposed in all of the Cu–Cu pairs at 3.84 Å and in none at 5.43 Å. The real crystal's pattern can be another.", "The remaining notes are on the crystal's structure and ground state.", "A real form can lie above another if it is made at high pressure or temperature. DFT can also misrank two forms, as r²SCAN puts rutile above anatase, and hcp Co above bcc.", "r²SCAN can choose the wrong magnetic order, or give one to a crystal that really has none."], "caution": "The crystal's structure or ground state is in some doubt; see the notes after the results.", "structure": {"cell": {"a": 3.841}, "sites": [["La", "1a", 0, 0, 0], ["Cu", "1b", 0.5, 0.5, 0.5], ["O", "3c", 0, 0.5, 0.5]], "relaxed_in": "r²SCAN", "starting_structure": "a measured one from the Crystallography Open Database"}, "values": {"is_altermagnet": false, "largest_spin_moment_within_a_sphere_μB": 0.67}, "ground_state": {"method": "r²SCAN", "program": "dft", "energy_above_hull_meV_per_atom": 18, "magnetic_order": "antiferromagnetic"}, "notes_on_the_results": {"notes": ["It isn't an altermagnet, since a translation takes one spin's atoms to the other's, which makes the two spins' bands the same at every k-point. None of the orders that were searched is one.", "The remaining notes are on the crystal's structure and ground state.", "The crystal's relaxation began in space group P4/mmm with 5 atoms in the primitive cell, and ended within 0.03 Å of the higher symmetry of space group Pm-3m.", "The crystal lies 18 meV per atom above another structure of this formula, a measured one (COD 1551940) in space group R-3c.", "Without a U, the gap in r²SCAN of a compound with moments on an open d shell can be several times too narrow."]}}